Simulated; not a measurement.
{"formula": "Cs2Cr4O13", "space_group": "P2_1/c", "property": "Bader charges", "method": {"name": "r²SCAN, with Bader's analysis of the density", "program": "our DFT code", "known_error": "In our tests on over 100 crystals, our DFT code's and VASP's mean charges of an element differed by 0.01 e in the median, and by about 0.3 e at most, in perchlorates, where our DFT code's match a calculation with all the electrons."}, "notes": ["Sites are numbered by element in the order of the structure's list, and are given only where an element's atoms differ by 0.05 e or more.", "A Bader charge is not an oxidation state: in a salt it's usually smaller, and in an alloy it also counts how the atoms share the space.", "Our own script averages the atoms' charges, and gives any maximum of the density on a bond between two like atoms of a non-metal or metalloid to those atoms.", "The remaining notes are on the crystal's structure and ground state.", "The gap in r²SCAN is typically 20 to 30% too narrow, by our tests."], "structure": {"cell": {"a": 8.034, "b": 20.709, "c": 9.932, "beta": 123.82}, "sites": [["Cs", "4e", 0.0961, 0.2378, 0.502], ["Cs", "4e", 0.4106, 0.5994, 0.586], ["Cr", "4e", 0.055, 0.0765, 0.803], ["Cr", "4e", 0.2212, 0.053, 0.3584], ["Cr", "4e", 0.3861, 0.7241, 0.9501], ["Cr", "4e", 0.4382, 0.6048, 0.1863], ["O", "4e", 0.0464, 0.6152, 0.6211], ["O", "4e", 0.0556, 0.0975, 0.2207], ["O", "4e", 0.1288, 0.1253, 0.7218], ["O", "4e", 0.1329, 0.522, 0.8523], ["O", "4e", 0.2051, 0.7257, 0.3887], ["O", "4e", 0.2402, 0.0343, 0.9385], ["O", "4e", 0.2785, 0.5714, 0.2076], ["O", "4e", 0.3033, 0.0859, 0.5275], ["O", "4e", 0.3228, 0.6519, 0.0164], ["O", "4e", 0.4083, 0.2471, 0.9001], ["O", "4e", 0.4113, 0.7065, 0.8059], ["O", "4e", 0.42, 0.1484, 0.1616], ["O", "4e", 0.4207, 0.0456, 0.3329]], "relaxed_in": "r²SCAN", "starting_structure": "a measured one from the Crystallography Open Database"}, "values": {"mean_charges_e": {"Cs": 0.94, "Cr": 2.18, "O": -0.81}, "charges_of_unlike_sites_e": {"O1": -0.8, "O2": -0.68, "O3": -0.81, "O4": -0.96, "O5": -0.84, "O6": -0.82, "O7": -0.69, "O8": -0.72, "O9": -0.98, "O10": -0.81, "O11": -0.8, "O12": -0.71, "O13": -0.97}, "mean_basin_volumes_Å3": {"Cs": 36.2, "Cr": 7.4, "O": 18.2}}, "ground_state": {"method": "r²SCAN", "program": "our DFT code", "energy_above_hull_meV_per_atom": 18, "magnetic_order": "none"}, "run_times": {"this_property": ["Our DFT code, r²SCAN single point with Bader charges (76 atoms, 30 k-points): 3.7 min on 16 vCPUs (Intel Xeon)."]}}